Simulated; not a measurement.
{"formula": "Co2Sn3", "space_group": "C2/c", "property": "orbital make-up of the electronic states", "method": {"name": "r²SCAN, with Löwdin's projections of the states", "program": "our DFT code", "known_error": "In our tests on 61 crystals, our DFT code and VASP agreed within 0.05 eV on a centre and 1 point on a share nine times in ten, but another choice of orbitals often changes a share by 10 to 60% of itself, and typically moves a centre by 0.1 eV, or by 0.3 for an early metal's d and 0.7 for a metal's p."}, "notes": ["Our DFT code projects the states on free atoms' orbitals, made orthogonal by Löwdin's method, and our own script averages over energy, so counts and shares are approximate.", "A shell's centre is the mean energy of the middle 80% of its filled states, over all its element's atoms, and its marks are the means around their 10% and 90% points. Its count includes its share of the bonds, so a formally empty shell has one too.", "Energies are from the Fermi level, and states are counted down to −12 eV, or −17 for Sn 5s and Sn 5p. A shell may have gaps between its marks, so its centre is a mean and needn't be a level. Weight in a distant band can pull a mark far out, and the centre too.", "Densities of states are of both spins, and are converged to about 5%, except beside narrow peaks and in dips. Those at the Fermi level are averaged over about 0.1 eV, so beside a steep edge they take in its tail.", "The rest of the states lies in shells that aren't named, such as most elements' outer s, or in no orbital, as between the atoms. Most metals' empty p shells aren't projected on, so their neighbours' counts and shares take in part of that weight.", "These states are calculated without spin–orbit coupling, which would split Sn 5p.", "The remaining notes are on the crystal's structure and ground state.", "r²SCAN puts the magnetic metals Cr, Fe and Co too low in energy beside many of their compounds, so one that has been made can seem unstable, most of all where that element is among its competing phases. r²SCAN puts grey tin, the reference for Sn, about 0.1 eV per atom too far below white tin, the metal (against the real difference in Mehl et al., arXiv:2010.07168). So a metal's formation energy can be about 0.1 eV too high for each Sn atom, as our fit to measured intermetallics also finds, with a wide scatter. That changes its energy above the hull only where elemental Sn is a competing phase.", "r²SCAN can give a metal moments that are too large, or that the real one lacks, and can choose the wrong order."], "values": {"filled_shells": {"Co 3d": {"electrons_per_atom": 8.0, "centre_eV": -1.61, "lower_mark_eV": -3.1, "upper_mark_eV": -0.7}, "Sn 5s": {"electrons_per_atom": 1.5, "centre_eV": -7.24, "lower_mark_eV": -9.9, "upper_mark_eV": -3.1}, "Sn 5p": {"electrons_per_atom": 2.6, "centre_eV": -3.19, "lower_mark_eV": -7.7, "upper_mark_eV": -0.8}}, "states_at_the_fermi_level_per_eV_per_atom": 0.33, "mean_states_per_eV_per_atom_in_ranges_from_the_fermi_level": {"−1.5 to 0 eV": 1.34, "−0.3 to 0 eV": 0.49, "0 to 0.3 eV": 0.31, "0 to 1.5 eV": 0.45}, "shares_at_the_fermi_level_percent": {"Co 3d": 58, "Sn 5p": 33, "Sn 5s": 4, "the rest": 4}, "states_at_the_fermi_level_per_eV_per_atom_of_its_element": {"Co 3d": 0.48, "Sn 5s": 0.024, "Sn 5p": 0.18}}, "structure": {"cell": {"a": 11.416, "b": 5.625, "c": 7.057, "beta": 123.09}, "sites": [["Co", "8f", 0.0679, 0.2378, 0.4893], ["Sn", "4e", 0, 0.614, 0.25], ["Sn", "8f", 0.1842, 0.095, 0.2754]], "relaxed_in": "r²SCAN", "starting_structure": "a calculated one from the Alexandria database"}, "ground_state": {"method": "r²SCAN", "program": "our DFT code", "energy_above_hull_meV_per_atom": 138, "magnetic_order": "antiferromagnetic"}, "notes_on_the_results": {"notes": ["Within 1.5 eV of the Fermi level the density of states, per eV and atom and averaged over about 0.1 eV, is highest (2.24) at −1.15 eV. It stays above half of that from −2.53 to −0.58 eV, which reaches beyond those 1.5 eV. Within 1.5 eV of the Fermi level it is lowest (0.29) at +0.05 eV."]}, "run_times": {"this_property": ["Our DFT code, r²SCAN single point with density of states (20 atoms, 140 k-points, 840-point k-mesh for the density of states, spin-polarised): 6.5 min on 16 vCPUs (AMD EPYC)."]}}